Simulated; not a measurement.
{"formula": "Sr2IrCu3Ga4", "space_group": "P-4m2", "property": "relaxed structure and formation energy", "method": {"name": "r²SCAN", "program": "dft", "known_error": "On alloys and other crystals with few anions or none in our tests, it missed measured formation enthalpies by 0.05 eV per atom and volumes by 1.5% on average. Its competing phases and elements may have used any of our builds. Put on one zero, their energies agreed within 0.13 meV per atom in nine of ten, but about one magnetic run in fifty ended in another state."}, "notes": ["A learned potential took the relaxation's first steps, and DFT finished it. No distortion of lower symmetry was looked for, except any that an order of spins or orbitals brings, so the crystal may be unstable against one.", "The values with spin–orbit coupling rest on a further run, with no atom moved. All the others leave it out.", "The hull is built from a list of measured and predicted phases of these elements, in the same method. Most of those were relaxed by a learned potential and then loosely by DFT, which in a few left the potential's cell as it was.", "In our tests the cohesive energies of 22 transition metals missed by 0.4 eV per atom on average, and a compound carries its elements' errors in proportion.", "The states at the Fermi level are averaged over about 0.1 eV.", "A label such as Cu1 counts that element's sites, in the structure's order.", "The formation energy is relative to fcc Sr (ferromagnetic in r²SCAN, unlike the real metal; the moments lower that metal by about 8 meV per Sr atom), fcc Ir, fcc Cu and α-Ga.", "Our list of phases has no other structure of this formula, so none was compared."], "structure": {"cell": {"a": 4.211, "c": 10.568}, "sites": [["Sr", "2g", 0, 0.5, 0.2501], ["Ir", "1a", 0, 0, 0], ["Cu", "1b", 0.5, 0.5, 0], ["Cu", "2g", 0, 0.5, 0.6302], ["Ga", "1c", 0.5, 0.5, 0.5], ["Ga", "1d", 0, 0, 0.5], ["Ga", "2g", 0, 0.5, 0.8761]], "relaxed_in": "r²SCAN", "before_relaxation": {"source": "a calculated one from the Alexandria database", "space_group": "P-4m2", "cell": {"a": 4.252, "c": 10.68}, "sites": [["Sr", "2g", 0, 0.5, 0.2502], ["Ir", "1a", 0, 0, 0], ["Cu", "1b", 0.5, 0.5, 0], ["Cu", "2g", 0, 0.5, 0.6313], ["Ga", "1c", 0.5, 0.5, 0.5], ["Ga", "1d", 0, 0, 0.5], ["Ga", "2g", 0, 0.5, 0.8742]]}}, "values": {"formation_energy_eV_per_atom": -0.386, "energy_above_hull_meV_per_atom": 53, "cohesive_energy_eV_per_atom": 3.76, "band_gap_eV": 0.0, "states_at_fermi_level_per_eV_per_atom": 0.47, "unenhanced_sommerfeld_coefficient_mJ_per_K2_per_mol_of_atoms": 1.11, "density_g_per_cm3": 7.42, "volume_Å3_per_atom": 18.74, "magnetic_order": "none", "formation_energy_with_spin_orbit_eV_per_atom": -0.382, "band_gap_with_spin_orbit_eV": 0.0, "states_at_fermi_level_with_spin_orbit_per_eV_per_atom": 0.48, "dimensions_of_bonding": 3, "is_polar": false, "nearest_neighbours_Å": {"Cu–Ga": 2.48, "Ir–Ga": 2.48, "Sr–Cu": 3.24}, "neighbours": {"Sr": "6 Cu (4 at 3.24 and 2 at 3.38 Å), 8 Ga (4 at 3.26 and 4 at 3.38 Å) and 2 Ir at 3.38 Å", "Ir": "4 Ga at 2.48 Å, 4 Cu at 2.98 Å and 4 Sr at 3.38 Å [distorted cuboctahedron]", "Cu1": "4 Ga at 2.48 Å, 4 Ir at 2.98 Å and 4 Sr at 3.38 Å [distorted cuboctahedron]", "Cu2": "5 Ga (4 at 2.52 and 1 at 2.60 Å) and 4 Sr at 3.24 Å", "Ga1 and Ga2": "4 Cu at 2.52 Å, 4 Ga at 2.98 Å and 4 Sr at 3.38 Å [distorted cuboctahedron]", "Ga3": "2 Ir at 2.48 Å, 3 Cu (2 at 2.48 and 1 at 2.60 Å) and 4 Sr at 3.26 Å"}, "lowest_mixture_of_other_formulas": [{"formula": "SrGa2", "space_group": "P6/mmm", "share_of_atoms": 0.45, "formation_energy_eV_per_atom": -0.602, "structure_is_from": "the Materials Project"}, {"formula": "Cu", "share_of_atoms": 0.3}, {"formula": "SrIr2Ga2", "space_group": "Fddd", "share_of_atoms": 0.25, "formation_energy_eV_per_atom": -0.674, "structure_is_by_analogy": true}], "energy_above_that_mixture_meV_per_atom": 53}, "notes_on_the_results": {"notes": ["No lower state came from starting with parallel or opposed spins."]}, "run_times": {"relaxation_and_ground_state": ["The learned potential PET-MAD, first guess at the structure, which DFT may not use (10 atoms): 13 s on 4 vCPUs (AMD EPYC).", "r²SCAN single point, 8 runs (10 atoms): from 14 s (200 k-points, light settings) to 26 s (196 k-points, spin-polarised, light settings) on 4 vCPUs (AMD EPYC), summing to 2.7 min.", "r²SCAN single point, 3 runs (20 atoms, spin-polarised, light settings): from 19 s (100 k-points) to 38 s (128 k-points) on 16 vCPUs (AMD EPYC), summing to 83 s.", "r²SCAN relaxation (10 atoms, 196 k-points, 5 steps): 28 s on 4 vCPUs (AMD EPYC).", "r²SCAN relaxation (10 atoms, 486 k-points, 5 steps): 15 s on 16 vCPUs (AMD EPYC).", "r²SCAN single point with band energies (10 atoms, 256 k-points, bands at 126 k-points): 17 s on 16 vCPUs (AMD EPYC).", "r²SCAN single point with density of states (10 atoms, 147 k-points, 1,176-point k-mesh for the density of states): 37 s on 4 vCPUs (AMD EPYC).", "r²SCAN+SOC single point with density of states (10 atoms, 147 k-points, 1,176-point k-mesh for the density of states): 44 s on 16 vCPUs (AMD EPYC).", "Together these used 58 vCPU-minutes."]}}